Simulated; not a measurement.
{"formula": "FeNi", "space_group": "C2/m", "property": "optical response and colour of a metal", "method": {"name": "r²SCAN", "program": "dft", "known_error": "In our tests on 21 metals, its reflectance near 633 nm missed the measured one by 4 percentage points in the median, but by 19 to 28 in copper, TiN and AuAl₂, and in an earlier test by 38 in VN."}, "notes": ["The spectrum is that of independent particles, without local fields or spin–orbit coupling. The free electrons' damping isn't calculated, but taken as 0.1 eV. The transitions between bands are smeared by 0.1 eV, and their lifetimes, which would smooth peaks and dips, are left out.", "A reflectance is a flat surface's at normal incidence, and the colour is that of its mirror reflection in daylight. They and ε are means over polarisations. The film is free-standing and has that mean ε, and the sunlight is AM1.5G. The sphere is far smaller than the wavelength, and a value for a range is a mean over photon energy.", "These are the figures of the magnetic order that is given, and can change much with that order. The plasma energy and colour can be far off if the moments are false.", "The lowest plasmon is taken as the first energy at which ε₁ rises through zero with an ε₂ under 2, or under 5 if that zero is sharp. The strongest peak of energy loss can lie far higher. Over 8 eV ε₁ often grazes zero, so the plasmon can be many eV wide, and another zero could have counted. Its energy hasn't been tested against measurement.", "The remaining notes are on the crystal's structure and ground state.", "r²SCAN puts the magnetic metals Cr, Fe and Co too low in energy beside many of their compounds, so one that has been made can seem unstable, most of all where that element is among its competing phases.", "r²SCAN can give a metal moments that are too large, or that the real one lacks, and can choose the wrong order."], "caution": "The crystal's structure or ground state is in some doubt; see the notes after the results.", "structure": {"cell": {"a": 8.32, "b": 2.516, "c": 4.359, "beta": 99.94}, "sites": [["Fe", "4i", 0.1212, 0, 0.3557], ["Ni", "4i", 0.3718, 0, 0.1352]], "relaxed_in": "r²SCAN", "starting_structure": "a calculated one from the Alexandria database"}, "values": {"unscreened_plasma_energy_of_free_electrons_eV": 6.55, "least_unscreened_plasma_energy_over_polarisations_eV": 6.09, "polarisation_of_plasmon_and_onset": "in the direction in which the crystal conducts best", "lowest_plasmon_eV": 12.03, "interband_onset_eV": null, "reflectance_percent": {"450 nm": 57, "550 nm": 60, "633 nm": 64, "650 nm": 64}, "permittivity_at_633_nm": {"ε1": -7.6, "ε2": 25}, "interband_ε2": {"0.5 eV": 32, "0.75 eV": 25, "1 eV": 25, "1.25 eV": 20, "1.5 eV": 25, "2 eV": 23, "3 eV": 16, "5 eV": 5.5}, "plasmonic_quality_−ε1/ε2_at_633_nm": 0.31, "colour_CIELAB": {"L*": 82, "a*": 1, "b*": 3, "C*": 3}, "sunlight_absorbed_by_an_opaque_piece_percent": 34, "daylight_through_a_10_nm_film_percent": 20, "width_of_hyperbolic_range_eV": 0.0, "absorption_of_a_small_sphere_in_water_um2_per_um3": {"400 to 700 nm": 14, "700 to 1350 nm": 4.9}, "mean_interband_ε2_from_800_to_2500_nm": 24}, "ground_state": {"method": "r²SCAN", "program": "dft", "energy_above_hull_meV_per_atom": 46, "magnetic_order": "ferromagnetic"}, "notes_on_the_results": {"notes": ["The free electrons' plasma energy is 6.55 eV (7.1 along b, 6.4 along a and 6.1 perpendicular to the ab plane). The plasmon is given for light polarised in the direction in which the crystal conducts best. With the transitions between bands, the lowest plasmon lies at 12.03 eV, where that polarisation's ε₁ rises through zero and ε₂, with the free electrons' part, is 1.7.", "Up to 8 eV, the mean ε₂ of the transitions between bands has local peaks of 28 at 1.7 eV and 4.8 at 7.3 eV. For light polarised in the direction in which the crystal conducts best, the ε₂ of the transitions between bands is already over 1 at 0.3 eV, the lowest energy that is looked at, so no onset is given. A clear window, in which it stays under 1 just above the plasmon, is looked for only where the plasmon lies under 5 eV.", "The absorption of a small sphere of it in water has no strong, clear peak between 0.5 and 5 eV, but rises to 96 μm² per μm³ by 5 eV. The sphere's plasmon needs ε₁ near −3.5 and a small ε₂.", "From 1.31 eV to 1.81 eV, ε₁ is negative for one polarisation and positive for another, and that is the widest of several such stretches. But to count as hyperbolic it has to be larger in size than ε₂ in both, and no such range is 0.05 eV wide. Within that stretch it comes nearest at 1.48 eV, where ε is −7.3 + 26i at 3° from a and 5.1 + 26i nearly perpendicular to the ab plane.", "The remaining notes are on the crystal's structure and ground state.", "The crystal lies 46 meV per atom above another structure of this formula, a measured one (COD 9010017) in space group P4/mmm."]}, "run_times": {"this_property": ["r²SCAN single point with independent-particle optics (4 atoms, 5,184 k-points, 36 empty bands, k·p interpolation between the k-points, spin-polarised): 16 min on 16 vCPUs (AMD EPYC)."]}}